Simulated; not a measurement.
{"formula": "Y4Mg3Fe", "space_group": "P4/mmm", "property": "relaxed structure and formation energy", "method": {"name": "r²SCAN", "program": "dft", "known_error": "On magnetic metals in our tests, it missed measured formation enthalpies by 0.08 eV per atom and volumes by 2% on average. Its competing phases and elements may have used any of our builds. Put on one zero, their energies agreed within 0.13 meV per atom in nine of ten, but about one magnetic run in fifty ended in another state."}, "notes": ["A learned potential took the relaxation's first steps, and DFT finished it. No distortion of lower symmetry was looked for, except any that an order of spins or orbitals brings, so the crystal may be unstable against one.", "The hull is built from a list of measured and predicted phases of these elements, in the same method. Most of those were relaxed by a learned potential and then loosely by DFT, which in a few left the potential's cell as it was.", "In our tests the cohesive energies of 22 transition metals missed by 0.4 eV per atom on average, and a compound carries its elements' errors in proportion.", "The states at the Fermi level are averaged over about 0.1 eV.", "A label such as Y1 counts that element's sites, in the structure's order.", "The formation energy is relative to hcp Y (ferromagnetic in r²SCAN, unlike the real metal; the moments lower that metal by about 40 meV per Y atom), hcp Mg and ferromagnetic bcc Fe.", "Our list of phases has no other structure of this formula, so none was compared.", "r²SCAN puts the magnetic metals Cr, Fe and Co too low in energy beside many of their compounds, so one that has been made can seem unstable, most of all where that element is among its competing phases. In our tests, the formation energies of CoSb, Co₂P, Zr₂Co, HfCo₂, FeGe, FeSi and Cr₃Si lay about 0.1 to 0.2 eV per atom above measured ones, but those of Pt's alloys with Cr or Fe (CrPt₃, FePt, FePt₃ and Fe₃Pt) lay about as far below.", "r²SCAN can give a metal moments that are too large, or that the real one lacks, and can choose the wrong order."], "caution": "Some of these results are doubtful; see the notes after them.", "values": {"formation_energy_eV_per_atom": -0.022, "energy_above_hull_meV_per_atom": 65, "cohesive_energy_eV_per_atom": 3.31, "band_gap_eV": 0.0, "states_at_fermi_level_per_eV_per_atom": 0.9, "unenhanced_sommerfeld_coefficient_mJ_per_K2_per_mol_of_atoms": 2.13, "density_g_per_cm3": 3.86, "volume_Å3_per_atom": 26.03, "magnetic_order": "antiferromagnetic", "kind_of_order_is_decided_in_this_method": false, "net_moment_μB_per_formula_unit": 0.0, "dimensions_of_bonding": 3, "is_polar": false, "nearest_neighbours_Å": {"Y–Fe": 3.05, "Y–Mg": 3.28}, "neighbours": {"Y1": "8 Mg (4 at 3.28 and 4 at 3.29 Å) and 4 Y at 3.65 Å", "Y2": "4 Fe at 3.05 Å, 5 Y (1 at 3.24 and 4 at 3.65 Å) and 4 Mg at 3.34 Å", "Mg1": "8 Y at 3.28 Å and 4 Mg at 3.65 Å", "Mg2": "8 Y (4 at 3.29 and 4 at 3.34 Å) and 4 Mg at 3.65 Å", "Fe": "8 Y at 3.05 Å [cube]"}, "shortest_distances_of_other_pairs_Å": {"Fe–Fe": 3.65, "Mg–Fe": 3.74}, "lowest_mixture_of_other_formulas": [{"formula": "YMg", "space_group": "Pm-3m", "share_of_atoms": 0.75, "formation_energy_eV_per_atom": -0.112, "structure_is_from": "the Materials Project"}, {"formula": "Y6Fe23", "space_group": "Fm-3m", "share_of_atoms": 0.158, "formation_energy_eV_per_atom": -0.017, "structure_is_from": "the Materials Project"}, {"formula": "Y", "share_of_atoms": 0.092}], "energy_above_that_mixture_meV_per_atom": 65}, "structure": {"cell": {"a": 3.65, "c": 15.627}, "sites": [["Y", "2g", 0, 0, 0.1297], ["Y", "2g", 0, 0, 0.3965], ["Mg", "1c", 0.5, 0.5, 0], ["Mg", "2h", 0.5, 0.5, 0.2606], ["Fe", "1d", 0.5, 0.5, 0.5]], "relaxed_in": "r²SCAN", "before_relaxation": {"source": "a guess, made by putting other elements into a known structure and scaling its cell", "space_group": "P4/mmm", "cell": {"a": 3.375, "c": 17.741}, "sites": [["Y", "2g", 0, 0, 0.1359], ["Y", "2g", 0, 0, 0.4116], ["Mg", "1c", 0.5, 0.5, 0], ["Mg", "2h", 0.5, 0.5, 0.2693], ["Fe", "1d", 0.5, 0.5, 0.5]]}}, "notes_on_the_results": {"notes": ["The crystal's relaxation moved far from the starting structure.", "The magnetic order is undecided, since the lowest states are too close to rank with confidence.", "In its magnetic order, a distortion strains the crystal by up to 1.1%, which is averaged out in the structure that is given.", "The search for the ground state has two passes, and its times and messages cover both. That descent is used where it ends clearly lower. The competing phases had no such descent, so a magnetic one may have a lower state too, which would raise the crystal against it.", "The filling of the orbitals can lower the symmetry, and so split sites and k-points that would be equivalent. The space group, polarity and names of k-points here are those of the structure with any slight distortion averaged out. To within 0.01 Å, the relaxed atoms themselves have the space group Pmmm."]}, "run_times": {"relaxation_and_ground_state": ["The learned potential PET-OMat, first guess at the structure, which DFT may not use (8 atoms): 11 s on 4 vCPUs (AMD EPYC).", "r²SCAN single point, 4 runs (spin-polarised): from 22 s (8 atoms, 50 k-points) to 85 s (8 atoms, 400 k-points) on 4 vCPUs, summing to 3.4 min.", "r²SCAN single point, 5 runs (spin-polarised): from 21 s (16 atoms, 128 k-points, light settings) to 2.0 min (32 atoms, 64 k-points, light settings) on 16 vCPUs (AMD EPYC), summing to 3.6 min.", "r²SCAN relaxation, 2 runs (8 atoms, spin-polarised): 27 s (196 k-points, 3 steps) and 71 s (256 k-points, 9 steps) on 16 vCPUs (AMD EPYC).", "r²SCAN relaxation (8 atoms, 256 k-points, spin-polarised, 9 steps): 8.5 min on 4 vCPUs (Intel Xeon).", "r²SCAN single point, 2 runs (8 atoms, 256 k-points, light settings): 10 s and 23 s (spin-polarised) on 4 vCPUs (AMD EPYC).", "r²SCAN single point, 5 runs (16 atoms, 128 k-points, spin-polarised, light settings): 15 to 23 s each on 16 vCPUs (AMD EPYC), summing to 97 s.", "r²SCAN search for the lowest filling of the orbitals, 2 runs (spin-polarised): 49 s (8 atoms, 50 k-points) and 4.8 min (16 atoms, 108 k-points, light settings) on 4 vCPUs (Intel Xeon).", "r²SCAN relaxation, 4 runs (spin-polarised): from 77 s (8 atoms, 180 k-points, 5 steps) to 6.4 min (8 atoms, 256 k-points, 7 steps) on 4 vCPUs (Intel Xeon), summing to 13 min.", "r²SCAN relaxation, 2 runs (16 atoms, 220 k-points, spin-polarised): 60 s (2 steps) and 62 s (3 steps) on 16 vCPUs (Intel Xeon).", "r²SCAN single point, 15 runs (light settings): from 11 s (8 atoms, 216 k-points) to 9.7 min (32 atoms, 108 k-points, spin-polarised) on 4 vCPUs (Intel Xeon), summing to 25 min.", "r²SCAN single point with band energies (16 atoms, 220 k-points, bands at 135 k-points, spin-polarised): 1.9 min on 16 vCPUs (Intel Xeon).", "Together these used 6.6 vCPU-hours."]}}